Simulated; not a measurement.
{"formula": "RbNaAgP", "space_group": "P2_1/m", "property": "refractive index and optical absorption", "method": {"name": "r²SCAN+rVV10 by independent particles, moved to HSE06's gap, without excitons, local fields, phonons or spin–orbit coupling", "program": "dft", "known_error": "In our tests on 54 crystals with direct gaps over 1.2 eV, it missed the refractive index measured below the gap by 3% on average, while Abbe numbers were about a quarter too high, and absorption near the edge was often only half the measured."}, "notes": ["The onsets share the error of HSE06's gap. In our tests on 80 compounds of Cu or Ag, HSE06 missed the measured gap by 0.35 eV on average, and was usually too narrow.", "The remaining notes are on the crystal's structure and ground state.", "The gap in r²SCAN+rVV10 is typically 20 to 30% too narrow, by our tests."], "values": {"refractive_index_at_long_wavelengths": 2.62, "electronic_permittivity": 6.93, "refractive_index_at_589_nm": 3.44, "refractive_index_at_589_nm_by_polarisation": {"at 37° from a": 2.79, "at 47° from c": 3.47, "along b": 4.07}, "birefringence_at_long_wavelengths": 0.603, "birefringence_at_589_nm": 1.28, "abbe_number": null, "onset_of_direct_absorption_at_1_per_μm_eV": 1.85, "onset_above_band_gap_eV": 0.33, "onset_of_direct_absorption_at_10_per_μm_eV": 2.03, "direct_absorption_at_589_nm_per_μm": 13, "efficiency_of_an_ideal_solar_cell_0.5_μm_thick_by_direct_absorption_percent": 20.3}, "structure": {"cell": {"a": 6.208, "b": 5.575, "c": 6.392, "beta": 99.85}, "sites": [["Rb", "2e", 0.1986, 0.25, 0.5405], ["Na", "2e", 0.4673, 0.25, 0.1243], ["Ag", "2a", 0, 0, 0], ["P", "2e", 0.7213, 0.25, 0.7869]], "relaxed_in": "r²SCAN+rVV10", "starting_structure": "a calculated one from the Open Quantum Materials Database"}, "ground_state": {"method": "r²SCAN+rVV10", "program": "dft", "energy_above_hull_meV_per_atom": 31, "magnetic_order": "none"}, "notes_on_the_results": {"notes": ["Every transition is moved up by 0.38 eV, which makes the least direct gap 1.84 eV, as in HSE06. The band gap in HSE06 is 1.52 eV, and without phonons nothing is absorbed between the two.", "The transition across r²SCAN+rVV10's least direct gap, at Γ, is allowed: its Kane energy 2|p|²/m is 3.93 eV, as a mean over polarisations.", "Some polarisation reaches 1 per μm at 1.84 eV, and at 2.13 eV all of them do, a spread of 0.29 eV. The first polarisation lies along b and the last at 5° from c, 90° apart.", "Up to 9 eV, the mean ε₂, smoothed by 0.1 eV, has peaks of 6.9 at 2.4 eV and 8.9 at 3.3 eV.", "Light of 589 nm lies above the direct gap, so the index there is the real part of a complex one, which we haven't tested and which can change fast with the wavelength. The mean index doesn't rise from 656 nm to 486, where it is 3.40 and 2.89, so it has no Abbe number.", "The mean indices, the absorption, its onsets and the efficiency are from n and k averaged over the three principal polarisations, whose permittivities are the eigenvalues of the complex tensor. The electronic permittivity is the mean of those eigenvalues in the static limit, and so needn't be the mean index squared. At 589 nm the three polarisations have indices of 2.79, 3.47 and 4.07, and coefficients 4πk/λ of 1.5, 1.1 and 38 per μm. The onsets that are given for single polarisations are for linear ones, which needn't be these. Where the polarisations differ much, a real film or powder can be far from their mean, depending on its grains' size and orientation.", "Sunlight (AM1.5G) offers 28.4 mA/cm² above the band gap of 1.52 eV, of which a film 500 nm thick on a mirror, with no reflection at its front, absorbs 18.2 by direct transitions. With only the radiative loss of a perfect absorber with that gap, a film's efficiency would be 20.3%. With so indirect a gap a real film also absorbs with a phonon's help, as silicon does, and could be far more efficient."]}, "run_times": {"this_property": ["HSE06 single point with band energies (8 atoms, 80 k-points, bands at 3 k-points): 22 s on 16 vCPUs (Intel Xeon).", "r²SCAN+rVV10 single point with independent-particle optics (8 atoms, 80 k-points, 82 bands, k·p interpolation between the k-points): 45 s on 4 vCPUs (Intel Xeon).", "r²SCAN+rVV10 single point with independent-particle optics (8 atoms, 80 k-points, 1 k-point for the optics, 13 empty bands): 24 s on 4 vCPUs (Intel Xeon).", "Together these used 10 vCPU-minutes."]}}